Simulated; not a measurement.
{"material": "amorphous SiO₂/largely crystalline HfO₂ with an oxide layer of 75% Tl and 25% Al", "family": "dipole layers between amorphous silica and largely crystalline hafnia", "design": {"dopant": "Al", "codopant": "Tl", "share": 75}, "added_cations_1e14_per_cm2": {"Al": 1.81, "Tl": 5.44}, "method": "Learned potentials made this structure. NEP89 quenched the two films, and PET-MAD relaxed them, and then, with every mass set to 25 u, melted the middle of the stack at 5000 K, held it at 3200 K for 4.5 ps, cooled it to 1400 K in 9 ps and then to 100 K, and relaxed it. r²SCAN at 500 eV (PAW, Γ point, dipole correction) then relaxed it for up to 12 steps, towards 0.12 eV/Å. Atoms tagged 0 stayed where the potentials put them, and those tagged 2 moved as one body. The undoped stacks' and crystalline oxides' values were calculated beforehand in the DFT code, with the same PAW files. A threshold shift is the vacuum step of a blank, which is the same stack with a layer of HfO₂, less this stack's.", "check_against_measurements": "This method missed its check: for six elements, differences between mean shifts were 0.32 V off, where 0.25 was allowed and predicting no change gives 0.44. That supports a large change's direction, and not its size. The other quantities are unchecked. Measured with Al alone, in other stacks: +40 mV for each 10¹⁴/cm² (Suarez-Segovia et al., IEEE Electron Device Letters), and +0.12 V for 0.56 nm of its oxide (Zheng et al., IEEE Transactions on Electron Devices, 2022). No measured shift was compared for Tl.", "limits": "There is no silicon channel, gate metal or fixed charge, and the layer was put at the interface by hand. The potentials have no explicit long-range electrostatics. PET-MAD's energies favour large dipoles more than r²SCAN's do, so it probably exaggerates differences between layers. The slab's free faces can set its gap. The melt's height is fixed by an assumed volume for each oxide, which the added thickness mostly repeats.", "note": "This is one small glass. Its step scatters from glass to glass by 0.6 to 1.2 V, depending on the layer, so only the mean of many is a prediction. A state's shares are as the DFT code divides it among the atoms, and another division would give other shares.", "zero_of_the_shifts": "The blank only adds HfO₂ to HfO₂, which should shift nothing, yet its vacuum step lies 0.26 ± 0.05 V from that of the stack with no layer, for an unknown cause. So the zero of these shifts is unsure by about that much, and those from the blank were mostly more negative than the measured ones.", "threshold_shift_of_all_cells_V": {"mean": -1.077, "standard_error": 0.091, "cells": 123, "mean_from_the_stack_with_no_layer": -0.815}, "r2SCAN": {"vacuum_step_hafnia_less_silica_eV": 0.678, "slab_gap_eV": 2.692, "highest_filled_state_shares": {"O": 0.65, "Si": 0.01, "Hf": 0.03, "Tl": 0.31, "Al": 0.0}, "lowest_empty_state_shares": {"O": 0.36, "Si": 0.03, "Hf": 0.0, "Tl": 0.61, "Al": 0.0}, "threshold_shift_V": -2.249, "largest_force_left_eV_per_angstrom": 0.089, "dopants": {"Al": {"effective_coordination_number": 4.46, "oxygen_bond_angstrom": 1.824, "share_of_its_oxygens_on_Si": 0.25, "share_of_its_oxygens_on_Hf": 0.75}, "Tl": {"effective_coordination_number": 3.4, "oxygen_bond_angstrom": 2.661, "share_of_its_oxygens_on_Si": 0.48, "share_of_its_oxygens_on_Hf": 0.57}}, "Si_O_Si_bridges": 45, "oxygens_on_one_Si": 6, "O_O_bonds": 0}, "structure_from_the_learned_potentials": {"cell_angstrom": [10.5, 10.5, 29.0], "elements": "O Si Si O O Si Si O O Si O O O O O O Si Si O O O O O Si O O O O O Si O O Si Si Si O O O O O Si O Si O O Si O Si O O O O O O Si Si Si O Si O Si O O O O O Si Si Si O O O O O O O Hf O O Hf Hf O Hf O Hf O O Hf O O O Hf O O Hf O Hf O O Hf O O O O Hf O O O Hf Hf O O O Hf O Hf O Hf O O O Hf O Hf O Hf O O O Hf O O Hf O O Hf O Hf O O O Hf O O Tl O O O Tl O O O Tl Tl Al Tl Tl Al", "tags": "01110110100100100000110011110000010110001101001101000110001101001101100012212112121121211212222111121122221221122221211121122112121112212211212211111111111111", "positions_angstrom": [[3.617, 1.126, 7.372], [0.278, 1.348, 11.644], [8.044, 1.367, 11.876], [8.04, 1.057, 10.254], [2.63, 7.328, 5.545], [4.43, 4.912, 13.489], [3.003, 1.348, 11.387], [6.095, 4.151, 5.782], [2.924, 4.65, 13.775], [1.507, 3.139, 6.168], [9.418, 0.23, 5.999], [1.914, 8.24, 10.016], [2.141, 4.634, 5.929], [0.182, 6.115, 5.991], [6.037, 2.868, 10.139], [10.441, 2.784, 5.836], [6.279, 2.517, 5.973], [1.749, 6.162, 6.321], [7.219, 9.412, 6.851], [8.988, 1.961, 7.922], [2.837, 10.289, 11.62], [9.462, 2.132, 12.179], [2.459, 2.173, 5.271], [8.832, 9.543, 6.952], [4.997, 4.28, 12.068], [4.192, 8.243, 11.136], [7.434, 5.635, 13.082], [1.696, 8.303, 12.688], [9.32, 8.074, 6.556], [2.61, 7.685, 8.641], [4.846, 8.746, 6.312], [6.202, 2.205, 7.572], [6.778, 5.261, 6.773], [8.059, 9.109, 13.484], [9.443, 6.507, 6.927], [0.093, 1.176, 10.013], [6.895, 2.349, 12.436], [1.699, 2.822, 7.763], [9.465, 6.393, 8.559], [7.808, 2.2, 5.521], [0.402, 9.142, 13.355], [6.17, 6.696, 10.888], [3.26, 8.761, 6.089], [6.841, 8.196, 12.974], [5.09, 1.649, 5.256], [9.194, 1.832, 6.297], [2.955, 1.585, 9.812], [2.649, 8.718, 11.405], [9.324, 9.931, 8.45], [8.066, 9.555, 15.001], [3.969, 6.852, 8.955], [2.619, 8.9, 7.566], [6.53, 4.688, 8.273], [0.283, 10.424, 12.356], [5.565, 2.86, 11.676], [3.077, 2.262, 8.399], [6.088, 8.315, 7.218], [6.265, 6.781, 6.728], [6.355, 6.706, 12.563], [1.674, 2.099, 11.964], [3.602, 1.123, 5.741], [4.403, 1.781, 12.018], [8.343, 5.433, 6.428], [1.749, 6.509, 7.929], [4.914, 6.473, 13.283], [9.486, 8.359, 13.085], [5.746, 3.326, 8.65], [9.23, 0.916, 9.161], [5.098, 7.51, 9.979], [5.972, 8.356, 8.851], [3.092, 10.142, 5.238], [4.138, 3.494, 8.499], [3.647, 2.843, 16.633], [0.303, 7.89, 21.738], [0.352, 9.641, 23.693], [9.51, 9.835, 19.519], [1.718, 9.64, 22.218], [3.889, 7.239, 19.112], [8.94, 6.159, 15.773], [6.966, 2.633, 22.236], [8.244, 6.576, 17.585], [5.555, 0.888, 21.748], [4.729, 4.542, 16.598], [1.473, 2.679, 20.148], [9.558, 4.384, 23.328], [4.61, 9.825, 19.076], [8.41, 9.637, 23.758], [10.334, 4.497, 19.474], [1.669, 1.14, 18.037], [8.078, 4.383, 21.95], [5.448, 4.274, 14.654], [6.966, 6.134, 22.236], [3.153, 9.638, 23.752], [8.412, 6.137, 23.758], [1.717, 2.639, 22.215], [6.913, 9.646, 20.177], [5.543, 8.015, 19.631], [3.357, 5.955, 16.453], [6.225, 3.384, 17.753], [6.97, 9.635, 22.232], [1.341, 7.798, 17.931], [1.492, 9.668, 20.134], [5.596, 2.633, 23.709], [5.551, 4.382, 21.75], [1.716, 6.14, 22.218], [2.832, 7.89, 21.934], [8.145, 3.192, 15.682], [8.081, 7.885, 21.945], [9.556, 7.886, 23.328], [8.198, 2.506, 17.62], [9.463, 6.517, 19.281], [5.552, 7.878, 21.749], [8.411, 2.633, 23.762], [9.558, 0.886, 23.327], [5.597, 6.131, 23.709], [0.243, 8.105, 19.546], [0.301, 4.388, 21.736], [2.728, 2.8, 18.458], [7.158, 0.67, 18.118], [6.475, 6.027, 19.988], [0.354, 2.639, 23.694], [5.714, 4.158, 19.614], [6.897, 2.616, 20.16], [4.299, 4.387, 23.33], [5.596, 9.635, 23.699], [2.497, 6.201, 18.286], [1.364, 6.139, 20.083], [2.835, 0.887, 21.932], [8.736, 4.517, 18.125], [4.3, 7.886, 23.33], [4.322, 2.314, 19.582], [6.934, 8.088, 18.19], [0.386, 0.897, 19.589], [2.831, 4.392, 21.934], [0.352, 6.137, 23.695], [5.715, 0.85, 19.626], [0.306, 0.893, 21.736], [4.301, 0.886, 23.329], [9.442, 0.936, 16.758], [1.296, 4.376, 18.094], [8.083, 0.885, 21.942], [7.576, 4.96, 15.029], [3.154, 2.638, 23.745], [3.154, 6.14, 23.749], [3.025, 9.586, 17.154], [7.914, 10.449, 12.566], [6.532, 5.727, 16.595], [0.405, 9.572, 14.905], [1.395, 6.093, 14.838], [9.152, 8.64, 17.361], [9.61, 2.469, 19.166], [3.989, 4.639, 18.632], [0.658, 2.261, 15.562], [9.972, 4.437, 9.661], [7.992, 9.568, 18.574], [8.803, 7.957, 10.296], [5.594, 1.294, 15.576], [9.475, 9.803, 16.051]]}, "structure_after_r2SCAN": {"cell_angstrom": [10.5, 10.5, 29.0], "elements": "O Si Si O O Si Si O O Si O O O O O O Si Si O O O O O Si O O O O O Si O O Si Si Si O O O O O Si O Si O O Si O Si O O O O O O Si Si Si O Si O Si O O O O O Si Si Si O O O O O O O Hf O O Hf Hf O Hf O Hf O O Hf O O O Hf O O Hf O Hf O O Hf O O O O Hf O O O Hf Hf O O O Hf O Hf O Hf O O O Hf O Hf O Hf O O O Hf O O Hf O O Hf O Hf O O O Hf O O Tl O O O Tl O O O Tl Tl Al Tl Tl Al", "tags": "01110110100100100000110011110000010110001101001101000110001101001101100012212112121121211212222111121122221221122221211121122112121112212211212211111111111111", "positions_angstrom": [[3.617, 1.126, 7.372], [0.299, 1.257, 11.626], [8.071, 1.266, 11.89], [8.064, 0.987, 10.261], [2.63, 7.328, 5.545], [4.445, 4.809, 13.354], [3.025, 1.32, 11.386], [6.095, 4.151, 5.782], [2.913, 4.56, 13.44], [1.507, 3.139, 6.168], [9.418, 0.23, 5.999], [1.929, 8.223, 10.012], [2.141, 4.634, 5.929], [0.182, 6.115, 5.991], [6.062, 2.762, 10.091], [10.441, 2.784, 5.836], [6.279, 2.517, 5.973], [1.749, 6.162, 6.321], [7.219, 9.412, 6.851], [8.988, 1.961, 7.922], [2.904, 10.25, 11.586], [9.493, 2.013, 12.206], [2.459, 2.173, 5.271], [8.832, 9.543, 6.952], [5.074, 4.25, 11.92], [4.229, 8.197, 11.127], [7.49, 5.49, 12.98], [1.763, 8.213, 12.648], [9.32, 8.074, 6.556], [2.61, 7.685, 8.641], [4.846, 8.746, 6.312], [6.202, 2.205, 7.572], [6.778, 5.261, 6.773], [8.11, 8.97, 13.434], [9.443, 6.507, 6.927], [0.112, 1.207, 9.982], [6.924, 2.26, 12.413], [1.699, 2.822, 7.763], [9.465, 6.393, 8.559], [7.808, 2.2, 5.521], [0.441, 9.026, 13.262], [6.192, 6.618, 10.829], [3.26, 8.761, 6.089], [6.898, 8.066, 12.896], [5.09, 1.649, 5.256], [9.194, 1.832, 6.297], [2.938, 1.59, 9.811], [2.699, 8.684, 11.394], [9.324, 9.931, 8.45], [8.138, 9.37, 14.956], [3.969, 6.852, 8.955], [2.619, 8.9, 7.566], [6.53, 4.688, 8.273], [0.311, 10.27, 12.204], [5.617, 2.798, 11.635], [3.077, 2.262, 8.399], [6.088, 8.315, 7.218], [6.265, 6.781, 6.728], [6.406, 6.568, 12.513], [1.68, 2.008, 11.986], [3.602, 1.123, 5.741], [4.429, 1.756, 11.991], [8.343, 5.433, 6.428], [1.749, 6.509, 7.929], [4.966, 6.37, 13.235], [9.534, 8.23, 12.987], [5.746, 3.326, 8.65], [9.239, 0.919, 9.158], [5.123, 7.473, 9.972], [5.972, 8.356, 8.851], [3.092, 10.142, 5.238], [4.138, 3.494, 8.499], [3.797, 2.498, 16.508], [0.492, 7.599, 21.581], [0.54, 9.35, 23.536], [9.664, 9.543, 19.378], [1.906, 9.348, 22.061], [4.09, 6.972, 18.772], [9.034, 5.858, 15.668], [7.155, 2.342, 22.08], [8.357, 6.269, 17.499], [5.744, 0.596, 21.591], [4.854, 4.204, 16.465], [1.636, 2.387, 19.997], [9.747, 4.093, 23.172], [4.752, 9.552, 18.961], [8.599, 9.346, 23.601], [10.497, 4.197, 19.346], [1.811, 0.861, 17.882], [8.266, 4.091, 21.793], [5.441, 4.09, 14.479], [7.155, 5.842, 22.079], [3.342, 9.346, 23.595], [8.601, 5.846, 23.601], [1.906, 2.347, 22.058], [7.08, 9.364, 20.018], [5.684, 7.734, 19.48], [3.413, 5.545, 16.253], [6.332, 3.065, 17.615], [7.158, 9.344, 22.075], [1.483, 7.498, 17.756], [1.659, 9.381, 19.955], [5.785, 2.342, 23.552], [5.739, 4.091, 21.593], [1.905, 5.848, 22.061], [3.021, 7.599, 21.777], [8.194, 2.932, 15.562], [8.269, 7.594, 21.788], [9.745, 7.594, 23.171], [8.327, 2.243, 17.515], [9.629, 6.229, 19.147], [5.741, 7.587, 21.592], [8.6, 2.341, 23.605], [9.747, 0.595, 23.17], [5.786, 5.84, 23.552], [0.413, 7.82, 19.404], [0.489, 4.097, 21.58], [2.884, 2.508, 18.348], [7.29, 0.375, 17.959], [6.641, 5.742, 19.793], [0.542, 2.348, 23.537], [5.862, 3.87, 19.471], [7.074, 2.333, 19.987], [4.488, 4.096, 23.173], [5.784, 9.344, 23.542], [2.632, 5.9, 18.109], [1.558, 5.846, 19.915], [3.023, 0.596, 21.775], [8.858, 4.227, 18.021], [4.488, 7.595, 23.173], [4.477, 2.04, 19.473], [7.072, 7.813, 18.047], [0.528, 0.606, 19.445], [3.019, 4.1, 21.777], [0.541, 5.846, 23.538], [5.869, 0.571, 19.492], [0.494, 0.602, 21.579], [4.489, 0.594, 23.172], [9.59, 0.708, 16.697], [1.425, 4.06, 17.936], [8.272, 0.594, 21.785], [7.665, 4.701, 14.916], [3.342, 2.347, 23.588], [3.342, 5.849, 23.592], [3.189, 9.268, 17.055], [7.936, 10.337, 12.554], [6.634, 5.418, 16.483], [0.463, 9.462, 14.796], [1.445, 5.897, 14.719], [9.284, 8.367, 17.225], [9.764, 2.196, 19.052], [4.121, 4.348, 18.494], [0.922, 1.938, 15.538], [10.641, 4.725, 9.815], [8.133, 9.28, 18.446], [8.732, 7.942, 10.279], [5.728, 0.874, 15.546], [9.573, 9.593, 15.982]]}, "run_times": ["melt and quench of 2 cells with the learned potential PET-MAD, 64 runs (158 atoms): 2,006 to 5,754 s each on 4 vCPUs (AMD EPYC, Intel Xeon).", "r²SCAN relaxation, 123 runs (158 atoms): 98 to 1,261 s each on 16 vCPUs (AMD EPYC, Intel Xeon).", "HSE06 single point, 4 runs (158 atoms): 378 to 661 s each on 16 vCPUs (AMD EPYC, Intel Xeon)."]}